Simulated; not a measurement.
{"material": "amorphous B₅₇Si₄₃ oxide", "nominal_atomic_percent": {"B": 20.99, "O": 63.17, "Si": 15.84}, "how_its_cells_were_made": "The learned potential PET-MAD-S 1.6 cooled 6 melts of about 101 atoms (starting temperature 3800 to 4500 K) at 110 to 120 K/ps, with its pressure corrected to DFT's, to 45% of their starting temperature, and then to 300 K in a few ps. VASP, in r²SCAN+rVV10 without spin, then relaxed each glass's atoms and volume at 0 K. Springs kept the hot anions from pairing. So fast a quench leaves more disorder than a real glass has, and the composition may really crystallise or unmix.", "caution": "Some of these results are doubtful; see the notes after them.", "cell": "Number 2 of 6. One cell's values scatter about the glass's.", "atoms_in_the_cell": {"B": 20, "O": 62, "Si": 16}, "structure": {"method": "A learned potential's quench, last relaxed in r²SCAN+rVV10 by our DFT code.", "cubic_cell_side_angstrom": 11.194, "positions_angstrom": {"B": [[0.64, 8.07, 1.24], [5.83, 1.16, 6.91], [2.1, 6.21, 10.06], [10.11, 0.59, 6.91], [1.56, 6.32, 6.84], [7.8, 8.73, 0.69], [4.59, 2.99, 8.32], [6.57, 7.5, 10.17], [8.48, 5.59, 2.61], [4.62, 1.06, 10.47], [11.11, 2.72, 0.1], [0.06, 3.85, 9.06], [2.27, 3.93, 7.88], [8.24, 1.62, 4.21], [1.5, 10.0, 6.39], [0.45, 7.93, 10.08], [5.33, 3.38, 10.67], [10.91, 2.78, 6.15], [5.84, 6.07, 8.23], [6.03, 8.46, 5.66]], "O": [[5.64, 4.3, 0.44], [0.39, 10.85, 3.77], [6.91, 9.76, 0.7], [2.32, 10.71, 5.57], [0.92, 0.17, 9.88], [5.16, 3.59, 5.0], [9.21, 4.43, 2.65], [2.41, 7.37, 6.63], [10.22, 1.95, 6.99], [5.44, 1.99, 7.91], [2.85, 10.07, 3.12], [4.73, 8.36, 6.04], [5.42, 2.04, 10.99], [10.2, 2.57, 1.09], [4.7, 5.05, 2.84], [5.54, 8.4, 10.14], [4.12, 5.96, 5.26], [2.12, 5.15, 7.29], [4.35, 9.38, 1.1], [8.92, 6.06, 6.68], [9.04, 6.71, 3.16], [7.23, 5.67, 2.02], [10.46, 4.05, 5.92], [5.24, 0.88, 5.66], [1.66, 10.1, 7.74], [9.57, 9.11, 4.1], [4.97, 3.76, 9.41], [6.56, 6.42, 9.33], [0.38, 9.35, 5.89], [7.3, 5.08, 4.8], [0.25, 6.45, 6.54], [5.07, 10.98, 10.36], [3.34, 1.38, 10.08], [7.57, 0.44, 4.15], [6.61, 3.34, 2.86], [1.19, 2.23, 0.23], [1.26, 3.34, 8.6], [2.62, 5.23, 10.55], [9.79, 0.03, 5.69], [0.37, 3.29, 3.18], [1.48, 7.21, 9.47], [4.59, 6.55, 7.93], [2.32, 1.44, 3.66], [10.33, 11.0, 8.0], [6.95, 7.47, 5.83], [8.86, 8.78, 1.54], [2.4, 11.17, 0.84], [10.56, 4.85, 8.41], [9.32, 1.89, 3.45], [7.72, 2.56, 5.09], [6.46, 9.61, 5.08], [0.03, 7.54, 0.13], [0.03, 8.05, 2.44], [0.88, 2.37, 5.57], [6.47, 5.3, 7.28], [1.88, 8.6, 1.06], [7.01, 0.4, 6.93], [11.11, 8.99, 9.46], [10.68, 3.4, 10.19], [3.43, 3.26, 7.67], [2.64, 4.0, 4.25], [7.65, 7.67, 11.01]], "Si": [[6.02, 4.58, 1.98], [10.33, 5.33, 6.89], [7.42, 5.97, 6.14], [1.57, 2.8, 4.14], [9.63, 8.15, 2.8], [6.6, 11.16, 5.37], [2.86, 9.8, 1.54], [10.06, 3.07, 2.61], [5.46, 9.66, 11.17], [1.96, 0.96, 10.82], [6.69, 3.61, 4.47], [4.12, 4.65, 4.33], [10.6, 10.1, 4.83], [0.41, 10.36, 8.75], [1.99, 11.09, 4.03], [3.98, 7.0, 6.48]]}}, "density": {"method": "The volume that VASP's r²SCAN+rVV10 gave after the learned potential's quench.", "known_error": "It was 4% from the measured density (root mean square) in 45 oxide glasses and dense films.", "g_per_cm3": 1.96}, "thermal_conductivity": {"method": "Calculated by the harmonic theory of Allen and Feldman, in r²SCAN+rVV10 without spin, by our plane-wave PAW DFT code. That relaxed the cell's atoms again at its volume, to 0.003 eV/Å, and found its force constants by perturbation theory, at 500 eV and Γ. They were interpolated to 4×4×4 wavevectors, with the long-ranged forces of the Born charges. A mode's diffusivity sums its couplings to the others by the heat flux, and we gave that sum's delta function a Gaussian's standard deviation of 1.9 meV, which is four spacings of the lower half of the modes. The modes have Bose–Einstein statistics, and the structure is frozen at every temperature. Anharmonicity, the long free paths of sound waves, any electrons' heat and a film's interfaces are left out.", "known_error": "It usually reads low, and it failed its check on films. For about 55 bulk oxide glasses at room temperature, it gave a median 0.8 of the measured value, and 0.65 to 1.1 for eight in ten. About a quarter of those were measured as diffusivities, which we multiplied by our own heat capacities. For 19 oxide and nitride films the median was 0.8 too, but that range was 0.5 to 1.6, and it predicted the changes between one laboratory's films no better than assuming none. In–Zn and In–Ga–Zn oxides read 0.45 to 0.75, and no oxide of Hf or Zr could be checked. Other temperatures are nearly unchecked, and the cold values can be much lower still, as Si₃N₄'s was at 100 K.", "at_300_k_w_per_m_k": 0.661, "along_x_y_and_z_at_300_k_w_per_m_k": [0.705, 0.591, 0.686], "by_temperature_w_per_m_k": {"100 K": 0.341, "150 K": 0.457, "200 K": 0.542, "250 K": 0.608, "300 K": 0.661, "400 K": 0.74, "500 K": 0.795, "600 K": 0.834}}, "dielectric_response": {"method": "Perturbation theory in r²SCAN+rVV10 by our DFT code, on a shifted 2×2×2 mesh, with the ions' part from the harmonic modes at Γ. One soft mode can dominate that part in a cell.", "known_error": "These weren't themselves checked against measurements. In 356 oxide cells both constants were a median 2% above those of a method in VASP, whose static constant erred by about 25% against measured oxides. That one was 1.6 to 1.8 times too high for five of nine films with much La or Zr, and only 0.4 to 0.6 of the four highest measured constants, those of Nb₂O₅, SrTa₂O₆, LaLuO₃ and a bismuth borate.", "electronic_dielectric_constant": 2.09, "static_dielectric_constant": 3.44, "mean_born_charges_e": {"B": 2.18, "O": -1.53, "Si": 3.21}}, "notes_on_the_results": {"caution": ["In this cell, as last relaxed in r²SCAN+rVV10 by our DFT code, boron has only two neighbours within 2 Å at 1 of 20 sites. The learned potential's fast quench often leaves such atoms, which a real glass needn't have. In r²SCAN+rVV10, cells with them typically have a harmonic mode at 1,800 to 2,100 cm⁻¹, which cells without them lack."]}, "run_times": ["r²SCAN+rVV10 relaxation, perturbation theory with a field and Allen–Feldman sums in our DFT code (98 atoms): 411 s on 16 vCPUs (AMD EPYC)."]}